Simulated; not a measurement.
{"formula": "La2O3", "space_group": "R-3c", "property": "relaxed structure and formation energy", "method": {"name": "r²SCAN", "program": "dft", "known_error": "On oxides and halides in our tests, it missed measured formation enthalpies by 0.07 eV per atom and volumes by 1% on average. Its competing phases and elements may have used any of our builds. Put on one zero, their energies agreed within 0.13 meV per atom in nine of ten, but about one magnetic run in fifty ended in another state."}, "notes": ["A learned potential took the relaxation's first steps, and DFT finished it. No distortion of lower symmetry was looked for, except any that an order of spins or orbitals brings, so the crystal may be unstable against one.", "The hull is built from a list of measured and predicted phases of these elements, in the same method. Most of those were relaxed by a learned potential and then loosely by DFT, which in a few left the potential's cell as it was.", "The formation energy is relative to double hcp La and O₂ molecules.", "The gap in r²SCAN is typically 20 to 30% too narrow, by our tests."], "values": {"formation_energy_eV_per_atom": -3.632, "energy_above_hull_meV_per_atom": 51, "cohesive_energy_eV_per_atom": 6.91, "band_gap_eV": 4.22, "gap_is_direct": false, "least_direct_gap_eV": 4.49, "density_g_per_cm3": 6.14, "volume_Å3_per_atom": 17.63, "magnetic_order": "none", "dimensions_of_bonding": 3, "is_polar": false, "nearest_neighbours_Å": {"La–O": 2.4}, "neighbours": {"La": "6 O (3 at 2.40 and 3 at 2.51 Å) [LaO₆ octahedron, angles 76 to 108°]", "O": "4 La (2 at 2.40 and 2 at 2.51 Å)"}, "shortest_distances_of_other_pairs_Å": {"La–La": 3.52}, "lowest_mixture_of_other_formulas": [{"formula": "La7O12", "space_group": "R-3", "share_of_atoms": 0.76, "formation_energy_eV_per_atom": -3.291, "structure_is_by_analogy": true}, {"formula": "LaO", "space_group": "Fm-3m", "share_of_atoms": 0.24, "formation_energy_eV_per_atom": -3.056, "structure_is_from": "the Materials Project"}], "energy_above_that_mixture_meV_per_atom": -398}, "measured": ["Measured on La2O3 (P-3m1): band gap 5.5 eV (optical edge).", "Measured on La2O3 (P-3m1): band gap 6.0 eV.", "Measured on La2O3 (P-3m1): band gap 6.0 eV (indirect, approximate).", "Measured on La2O3 (P-3m1): cohesive energy 7.052 eV per atom (heats of formation).", "Measured on La2O3 (P-3m1): cohesive energy 7.0141 eV per atom (0 K).", "Measured on La2O3 (P-3m1): density 6.51 g/cm³ (theoretical full density).", "Measured on La2O3 (P-3m1): density 6.51 g/cm³ (approximate).", "Measured on La2O3 (hexagonal, P-3m1): density 6.48 g/cm³ (X-ray cell dimensions).", "Measured on La2O3 (A-type, P-3m1): formation enthalpy -1793.7 kJ/mol, or -3.7181 eV/atom (298 K).", "Measured on La2O3 (A-type hexagonal, P-3m1): formation enthalpy -1793.7 kJ/mol.", "Measured on La2O3 (A-type, P-3m1): formation enthalpy -1793.7 kJ/mol (298 K).", "Measured on La2O3 (C-form, Ia-3): optical gap 5.6 eV (film, onset of strong absorption, UV absorption edge).", "Measured on La2O3 (Ia-3): volume 18.62 Å³/atom (diffraction)."], "structure": {"cell": {"a": 6.251, "c": 15.628}, "sites": [["La", "12c", 0, 0, 0.1374], ["O", "18e", 0.2856, 0, 0.25]], "relaxed_in": "r²SCAN", "before_relaxation": {"source": "a calculated one from the Alexandria database", "space_group": "R-3c", "cell": {"a": 6.254, "c": 15.766}, "sites": [["La", "12c", 0, 0, 0.1381], ["O", "18e", 0.2866, 0, 0.25]]}}, "notes_on_the_results": {"notes": ["Through its 6 O, La shares a face with 1 La, edges with 3 La, and corners with 9 La (La–O–La 112 to 130°).", "The crystal lies 51 meV per atom above another structure of this formula, one from the Materials Project in space group P-3m1. That structure has a formation energy of −3.683 eV per atom and 16.4 Å³ per atom, and is listed with 5 atoms in its primitive cell. On its own mesh of k-points, that structure's gap is 4.2 eV in r²SCAN. The Materials Project or the COD lists a sample in that space group.", "No moments survive from a start with parallel spins.", "The band gap is indirect, from a point near k = (0, 0.56, 0.45) to Γ. The least direct gap lies at a point near k = (0.1, 0.05, 0.04). Here k is in the reciprocal axes of the conventional cell."]}, "run_times": {"relaxation_and_ground_state": ["The learned potential PET-MAD, first guess at the structure, which DFT may not use (10 atoms): 9 s on 4 vCPUs (AMD EPYC).", "r²SCAN single point, 2 runs (10 atoms): 10 s (6×6×6 k-mesh) and 12 s (4×4×4 k-mesh, spin-polarised) on 4 vCPUs (AMD EPYC).", "r²SCAN relaxation (10 atoms, 4×4×4 k-mesh, 6 steps): 10 s on 4 vCPUs (AMD EPYC).", "r²SCAN single point with band energies, 3 runs (10 atoms, 4×4×4 k-mesh): from 8 s (bands at 25 k-points) to 13 s (bands at 61 k-points) on 4 vCPUs (AMD EPYC), summing to 33 s.", "Together these used 4.9 vCPU-minutes."]}}